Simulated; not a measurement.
{"formula": "La2Mg4NiIr", "space_group": "Amm2", "property": "optical response and colour of a metal", "method": {"name": "r²SCAN", "program": "dft", "known_error": "In our tests on 21 metals, its reflectance near 633 nm missed the measured one by 4 percentage points in the median, but by 19 to 28 in copper, TiN and AuAl₂, and in an earlier test by 38 in VN."}, "notes": ["The spectrum is that of independent particles, without local fields or spin–orbit coupling. The free electrons' damping isn't calculated, but taken as 0.1 eV. The transitions between bands are smeared by 0.1 eV, and their lifetimes, which would smooth peaks and dips, are left out.", "A reflectance is a flat surface's at normal incidence, and the colour is that of its mirror reflection in daylight. They and ε are means over polarisations. The film is free-standing and has that mean ε, and the sunlight is AM1.5G. The sphere is far smaller than the wavelength, and a value for a range is a mean over photon energy.", "r²SCAN misplaces the f levels of La, so the transitions from or to them are unreliable.", "The lowest plasmon is taken as the first energy at which ε₁ rises through zero with an ε₂ under 2, or under 5 if that zero is sharp. The strongest peak of energy loss can lie far higher. Over 8 eV ε₁ often grazes zero, so the plasmon can be many eV wide, and another zero could have counted. Its energy hasn't been tested against measurement."], "structure": {"cell": {"a": 8.42, "b": 4.181, "c": 10.279}, "sites": [["La", "2a", 0, 0, 0], ["La", "2b", 0.5, 0, 0.1245], ["Mg", "4c", 0.1935, 0, 0.7176], ["Mg", "4c", 0.3044, 0, 0.4034], ["Ni", "2a", 0, 0, 0.2858], ["Ir", "2b", 0.5, 0, 0.8352]], "relaxed_in": "r²SCAN", "starting_structure": "a calculated one from the Open Quantum Materials Database"}, "values": {"unscreened_plasma_energy_of_free_electrons_eV": 2.99, "least_unscreened_plasma_energy_over_polarisations_eV": 2.1, "polarisation_of_plasmon_and_onset": "along b", "lowest_plasmon_eV": 11.89, "interband_onset_eV": null, "reflectance_percent": {"450 nm": 54, "550 nm": 56, "633 nm": 56, "650 nm": 55}, "permittivity_at_633_nm": {"ε1": -1.1, "ε2": 21}, "interband_ε2": {"0.5 eV": 62, "0.75 eV": 43, "1 eV": 25, "1.25 eV": 27, "1.5 eV": 23, "2 eV": 21, "3 eV": 14, "5 eV": 4.5}, "plasmonic_quality_−ε1/ε2_at_633_nm": 0.05, "colour_CIELAB": {"L*": 80, "a*": -1, "b*": 2, "C*": 2}, "sunlight_absorbed_by_an_opaque_piece_percent": 41, "daylight_through_a_10_nm_film_percent": 23, "width_of_hyperbolic_range_eV": 0.0, "absorption_of_a_small_sphere_in_water_um2_per_um3": {"400 to 700 nm": 16, "700 to 1350 nm": 5.7}, "mean_interband_ε2_from_800_to_2500_nm": 34}, "ground_state": {"method": "r²SCAN", "program": "dft", "energy_above_hull_meV_per_atom": 1, "magnetic_order": "none"}, "notes_on_the_results": {"notes": ["The free electrons' plasma energy is 2.99 eV (3.0 along a, 3.7 along b and 2.1 along c). The plasmon is given for light polarised along b, where the crystal conducts best. With the transitions between bands, the lowest plasmon lies at 11.89 eV, where that polarisation's ε₁ rises through zero and ε₂, with the free electrons' part, is 0.66.", "For light polarised along b, the ε₂ of the transitions between bands is already over 1 at 0.3 eV, the lowest energy that is looked at, so no onset is given. A clear window, in which it stays under 1 just above the plasmon, is looked for only where the plasmon lies under 5 eV.", "At 633 nm, depending on the polarisation, it reflects 54% along a, 56% along b and 57% along c, a contrast of 3 points.", "The absorption of a small sphere of it in water has no strong, clear peak between 0.5 and 5 eV, but rises to 116 μm² per μm³ by 5 eV. The sphere's plasmon needs ε₁ near −3.5 and a small ε₂.", "From 0.86 eV to 1.95 eV, ε₁ is negative for one polarisation and positive for another, and that is the widest of several such stretches. But to count as hyperbolic it has to be larger in size than ε₂ in both, and no such range is 0.05 eV wide. Within that stretch it comes nearest at 1.06 eV, where ε is −4.9 + 28i along a, −8.1 + 21i along b and 10 + 27i along c."]}, "run_times": {"this_property": ["r²SCAN single point with independent-particle optics (8 atoms, 432 k-points, 216-point k-mesh for the optics, 136 bands, k·p interpolation between the k-points): 1.8 min on 4 vCPUs (AMD EPYC)."]}}